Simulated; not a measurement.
{"formula": "ScZrSnC", "space_group": "P-3m1", "property": "Bader charges", "method": {"name": "r²SCAN, with Bader's analysis of the density", "program": "our DFT code", "known_error": "In our tests on over 100 crystals, our DFT code's and VASP's mean charges of an element differed by 0.01 e in the median, and by about 0.3 e at most, in perchlorates, where our DFT code's match a calculation with all the electrons."}, "notes": ["A Bader charge is not an oxidation state: in a salt it's usually smaller, and in an alloy it also counts how the atoms share the space.", "Our own script averages the atoms' charges, and gives any maximum of the density on a bond between two like atoms of a non-metal or metalloid to those atoms.", "Electrons between the atoms, as in an electride, count as an atom's unless the density has a maximum there.", "The values leave out spin–orbit coupling.", "The remaining notes are on the crystal's structure and ground state.", "r²SCAN puts grey tin, the reference for Sn, about 0.1 eV per atom too far below white tin, the metal (against the real difference in Mehl et al., arXiv:2010.07168). So a metal's formation energy can be about 0.1 eV too high for each Sn atom, as our fit to measured intermetallics also finds, with a wide scatter. That changes its energy above the hull only where elemental Sn is a competing phase."], "structure": {"cell": {"a": 3.382, "c": 14.672}, "sites": [["Sc", "2d", "1/3", "2/3", 0.0818], ["Zr", "2d", "1/3", "2/3", 0.4151], ["Sn", "2d", "1/3", "2/3", 0.7496], ["C", "1a", 0, 0, 0], ["C", "1b", 0, 0, 0.5]], "relaxed_in": "r²SCAN", "starting_structure": "a calculated one from the Open Quantum Materials Database"}, "values": {"mean_charges_e": {"Sc": 1.64, "Zr": 1.62, "Sn": -1.03, "C": -2.23}, "mean_basin_volumes_Å3": {"Sc": 10.9, "Zr": 14.2, "Sn": 31.0, "C": 16.7}}, "ground_state": {"method": "r²SCAN", "program": "our DFT code", "energy_above_hull_meV_per_atom": 23, "magnetic_order": "none"}, "run_times": {"this_property": ["Our DFT code, r²SCAN single point with Bader charges (8 atoms, 900 k-points): 28 s on 4 vCPUs (Intel Xeon)."]}}